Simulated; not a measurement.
{"formula": "Rh2PtZn8", "space_group": "Immm", "property": "electric field gradients and quadrupole couplings", "method": {"name": "r²SCAN", "program": "dft", "known_error": "These runs use's own PAW data, which differ from the ground state's."}, "notes": ["The gradients are for atoms at rest. Vzz is the tensor's principal value of largest size. A coupling is the size of eQVzz/h, for the isotope's tabulated quadrupole moment Q (Stone, IAEA, INDC(NDS)-0833, 2021). A site's number counts its element's sites in the structure's order.", "Spin–orbit coupling is left out, which can move the gradients at and beside Pt. In our tests it moved some heavy elements' by next to nothing, and Bi's in Bi₂Se₃ by over half.", "We haven't compared a gradient at Pt with measurement, so the known error doesn't cover it."], "caution": "Some of these results are doubtful; see the notes after them.", "values": {"sites": {"Rh": {"Vzz_1e21_V_per_m2": 4.97, "asymmetry": 0.34}, "Pt": {"Vzz_1e21_V_per_m2": 7.04, "asymmetry": 0.94, "Vzz_axis": "along a"}, "Zn1": {"Vzz_1e21_V_per_m2": -4.44, "asymmetry": 0.7, "isotope": "67Zn", "quadrupole_coupling_size_MHz": 13.1, "highest_NQR_line_MHz": 3.64}, "Zn2": {"Vzz_1e21_V_per_m2": 6.55, "asymmetry": 0.46, "isotope": "67Zn", "quadrupole_coupling_size_MHz": 19.3, "highest_NQR_line_MHz": 5.57}, "Zn3": {"Vzz_1e21_V_per_m2": 4.55, "asymmetry": 0.83, "isotope": "67Zn", "quadrupole_coupling_size_MHz": 13.4, "highest_NQR_line_MHz": 3.65}}}, "structure": {"cell": {"a": 4.108, "b": 6.683, "c": 11.358}, "sites": [["Rh", "4i", 0, 0, 0.2935], ["Pt", "2a", 0, 0, 0], ["Zn", "4h", 0, 0.1879, 0.5], ["Zn", "4j", 0.5, 0, 0.1485], ["Zn", "8l", 0, 0.2957, 0.1473]], "relaxed_in": "r²SCAN", "starting_structure": "a calculated one from the Alexandria database"}, "ground_state": {"method": "r²SCAN", "program": "dft", "energy_above_hull_meV_per_atom": 62, "magnetic_order": "none"}, "notes_on_the_results": {"notes": ["By Löwdin's projections in the DFT code, Pt's d orbitals hold 9.36 electrons, and dxy + dx²−y² − (dxz + dyz)/2 − dz² is −0.03, with z along the axis of Vzz. These counts move charge from anions to cations, so they compare only between sites with like neighbours, and to about 0.03 electron. A positive imbalance makes Vzz more positive, but uneven p orbitals, which aren't counted, often outweigh it.", "The gradient at Pt is what is left of large parts that cancel.", "At Rh, Zn1, Zn2 and Zn3, a coarser mesh of k-points may change the gradient by up to a quarter, or by 0.04 × 10²¹ V/m² where it is small.", "Where the asymmetry is near 1, Vzz's sign and axis say little."]}, "run_times": {"this_property": ["r²SCAN single point with electric field gradients (11 atoms, 1,296 k-points): 56 s on 4 vCPUs (Intel Xeon).", "r²SCAN single point with electric field gradients on a coarser k-mesh as a check (11 atoms, 648 k-points): 44 s on 4 vCPUs (Intel Xeon).", "r²SCAN single point (11 atoms, 648 k-points): 14 s on 16 vCPUs (AMD EPYC).", "Together these used 10 vCPU-minutes."]}}